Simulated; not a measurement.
{"formula": "C10H9NO6", "space_group": "P-1", "property": "refractive index and optical absorption", "method": {"name": "r²SCAN+rVV10 by independent particles, moved to HSE06's gap, without excitons, local fields, phonons or spin–orbit coupling", "program": "dft", "known_error": "In our tests on three crystals of molecules or rare-gas atoms the refractive index was 6 to 9% too high, partly because their relaxed cells are denser than the measured ones."}, "notes": ["Local fields, which are strong in a molecule or a molecular ion, would lower the index most along its bonds, and can halve the birefringence, though they hardly changed a carbonate's.", "The onsets rest on HSE06's gap, which is too narrow in such crystals, and leave out excitons, which lower a real edge and so take back much of that error, or reverse it. In our two tests, that gap lay 0.3 and 0.4 eV above the measured edge of absorption.", "Coordinates of k are in the reciprocal axes of the conventional cell.", "The remaining notes are on the crystal's structure and ground state.", "In a crystal of molecules, the gap in r²SCAN+rVV10 was typically 35 to 45% narrower than by G₀W₀ in our tests."], "values": {"refractive_index_at_long_wavelengths": 1.76, "electronic_permittivity": 3.09, "refractive_index_at_589_nm": 1.81, "refractive_index_at_589_nm_by_polarisation": {"at 32° from a": 1.49, "nearly perpendicular to the ac plane": 1.91, "at 27° from c": 1.97}, "birefringence_at_long_wavelengths": 0.434, "birefringence_at_589_nm": 0.485, "abbe_number": 21, "onset_of_direct_absorption_at_1_per_μm_eV": 4.28, "onset_above_band_gap_eV": 0.07, "onset_of_direct_absorption_at_10_per_μm_eV": 4.54, "direct_absorption_at_589_nm_per_μm": 0, "efficiency_of_an_ideal_solar_cell_0.5_μm_thick_by_direct_absorption_percent": 0.0}, "structure": {"cell": {"a": 3.791, "b": 10.538, "c": 12.533, "alpha": 106.95, "beta": 95.31, "gamma": 92.22}, "sites": [["C", "2i", 0.0007, 0.0602, 0.2658], ["C", "2i", 0.0112, 0.2125, 0.7989], ["C", "2i", 0.1147, 0.8575, 0.1321], ["C", "2i", 0.1316, 0.0067, 0.6646], ["C", "2i", 0.1242, 0.9959, 0.1646], ["C", "2i", 0.135, 0.1449, 0.6978], ["C", "2i", 0.2441, 0.7894, 0.0229], ["C", "2i", 0.2827, 0.2161, 0.6236], ["C", "2i", 0.3489, 0.5836, 0.8967], ["C", "2i", 0.4245, 0.4242, 0.5986], ["H", "2i", 0.0126, 0.3197, 0.8239], ["H", "2i", 0.1328, 0.5714, 0.83], ["H", "2i", 0.2322, 0.9534, 0.5871], ["H", "2i", 0.2265, 0.0511, 0.1123], ["H", "2i", 0.2733, 0.3954, 0.5159], ["H", "2i", 0.4185, 0.488, 0.9057], ["H", "2i", 0.2981, 0.5948, 0.4102], ["H", "2i", 0.3963, 0.5278, 0.6431], ["H", "2i", 0.4247, 0.3629, 0.1216], ["O", "2i", 0.1562, 0.7403, 0.6206], ["O", "2i", 0.1773, 0.2651, 0.2494], ["O", "2i", 0.2335, 0.6567, 0.0025], ["O", "2i", 0.284, 0.3485, 0.6664], ["O", "2i", 0.3489, 0.8465, 0.9598], ["O", "2i", 0.3943, 0.1612, 0.5356], ["N", "2i", 0.0077, 0.2057, 0.3007]], "relaxed_in": "r²SCAN+rVV10", "starting_structure": "a measured one from the Crystallography Open Database"}, "ground_state": {"method": "r²SCAN+rVV10", "program": "dft", "energy_above_hull_meV_per_atom": 348, "magnetic_order": "none"}, "notes_on_the_results": {"notes": ["Every transition is moved up by 1.00 eV, which makes the least direct gap 4.22 eV, as in HSE06. That is also its band gap.", "The transition across r²SCAN+rVV10's least direct gap, at a point near k = (0.42, 0.45, −0.31), is forbidden or nearly so: its Kane energy 2|p|²/m is under 0.01 eV. The first transition at that point whose mean Kane energy is 1 eV or more lies 0.94 eV higher.", "Some polarisation reaches 1 per μm at 4.26 eV, and at 4.49 eV all of them do, a spread of 0.23 eV. The first polarisation lies at 10° from c and the last at 21° from a, 78° apart.", "Up to 11 eV, the mean ε₂, smoothed by 0.1 eV, has 5 peaks, of which the lowest in energy and the most prominent are 4.0 at 5.2 eV, 4.9 at 6.1 eV, 0.97 at 8.7 eV and 0.93 at 9.6 eV.", "The remaining notes are on the crystal's structure and ground state.", "Its volume ends 8% smaller than in the measured structure from which it began. The calculation leaves out thermal and zero-point expansion."]}, "run_times": {"this_property": ["HSE06 single point with band energies (52 atoms, 16 k-points, bands at 6 k-points): 25 s on 16 vCPUs (AMD EPYC).", "r²SCAN+rVV10 single point with independent-particle optics (52 atoms, 40 k-points, 20-point k-mesh for the optics, 210 bands, k·p interpolation between the k-points): 35 s on 16 vCPUs (AMD EPYC).", "r²SCAN+rVV10 single point with independent-particle optics (52 atoms, 40 k-points, 1 k-point for the optics, 72 empty bands): 29 s on 16 vCPUs (AMD EPYC).", "Together these used 24 vCPU-minutes."]}}